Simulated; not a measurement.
{"formula": "NiAu7Zn4", "space_group": "P-1", "property": "orbital make-up of the electronic states", "method": {"name": "r²SCAN, with Löwdin's projections of the states", "program": "our DFT code", "known_error": "In our tests on 61 crystals, our DFT code and VASP agreed within 0.05 eV on a centre and 1 point on a share nine times in ten, but another choice of orbitals often changes a share by 10 to 60% of itself, and typically moves a centre by 0.1 eV, or by 0.3 for an early metal's d and 0.7 for a metal's p."}, "notes": ["Our DFT code projects the states on free atoms' orbitals, made orthogonal by Löwdin's method, and our own script averages over energy, so counts and shares are approximate.", "A shell's centre is the mean energy of the middle 80% of its filled states, over all its element's atoms, and its marks are the means around their 10% and 90% points. Its count includes its share of the bonds, so a formally empty shell has one too.", "In our tests against measurement (in arXiv:1505.05245 and arXiv:2007.11150), r²SCAN put the d states of Zn and Cd 1.6 to 3.2 eV too high.", "Energies are from the Fermi level, and states are counted down to −12 eV, or −17 for Zn 3d. A shell may have gaps between its marks, so its centre is a mean and needn't be a level. Weight in a distant band can pull a mark far out, and the centre too.", "Densities of states are of both spins, and are converged to about 5%, except beside narrow peaks and in dips. Those at the Fermi level are averaged over about 0.1 eV, so beside a steep edge they take in its tail.", "These states are calculated without spin–orbit coupling, which would split Au 5d."], "caution": "Some of these results are doubtful; see the notes after them.", "values": {"filled_shells": {"Ni 3d": {"electrons_per_atom": 9.0, "centre_eV": -1.14, "lower_mark_eV": -3.0, "upper_mark_eV": -0.6}, "Au 5d": {"electrons_per_atom": 9.8, "centre_eV": -4.8, "lower_mark_eV": -6.7, "upper_mark_eV": -3.1}, "Zn 3d": {"electrons_per_atom": 10.0, "centre_eV": -7.65, "lower_mark_eV": -8.0, "upper_mark_eV": -6.6}}, "states_at_the_fermi_level_per_eV_per_atom": 0.28, "mean_states_per_eV_per_atom_in_ranges_from_the_fermi_level": {"−1.5 to 0 eV": 0.66, "−0.3 to 0 eV": 0.3, "0 to 0.3 eV": 0.29, "0 to 1.5 eV": 0.27}, "shares_at_the_fermi_level_percent": {"Ni 3d": 21, "Au 5d": 14, "Zn 3d": 1, "the rest": 65}, "states_at_the_fermi_level_per_eV_per_atom_of_its_element": {"Ni 3d": 0.7, "Au 5d": 0.068, "Zn 3d": 0.005}}, "structure": {"cell": {"a": 5.118, "b": 5.506, "c": 7.657, "alpha": 70.76, "beta": 71.34, "gamma": 82.84}, "sites": [["Ni", "1a", 0, 0, 0], ["Au", "1c", 0, 0.5, 0], ["Au", "2i", 0.1068, 0.867, 0.3292], ["Au", "2i", 0.3507, 0.7748, 0.6281], ["Au", "2i", 0.4859, 0.768, 0.9688], ["Zn", "2i", 0.1647, 0.395, 0.3175], ["Zn", "2i", 0.3492, 0.2636, 0.7157]], "relaxed_in": "r²SCAN", "starting_structure": "a calculated one from the Alexandria database"}, "ground_state": {"method": "r²SCAN", "program": "our DFT code", "energy_above_hull_meV_per_atom": 54, "magnetic_order": "none"}, "notes_on_the_results": {"notes": ["Within 1.5 eV of the Fermi level the density of states, per eV and atom and averaged over about 0.1 eV, is highest (1.07) at −0.95 eV. It stays above half of that from −1.48 to −0.53 eV. Within 1.5 eV of the Fermi level it is lowest (0.23) at +1.40 eV.", "The rest of the states lies in shells that aren't named, such as most elements' outer s, or in no orbital, as between the atoms. At the Fermi level it is so large that the named shells are a poor description. Most metals' empty p shells aren't projected on, so their neighbours' counts and shares take in part of that weight."]}, "run_times": {"this_property": ["Our DFT code, r²SCAN single point with density of states (12 atoms, 280 k-points, 1,820-point k-mesh for the density of states): 2.7 min on 16 vCPUs (Intel Xeon)."]}}